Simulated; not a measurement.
{"film": "amorphous In–Ga–Zn oxide (In:Ga:Zn = 2:1:2)", "defect": "one added H", "series": "Added H atoms in amorphous In–Ga–Zn oxide (In:Ga:Zn = 2:1:2), from site to site", "method": "Plane-wave PAW DFT in our DFT code, at the one k-point (¼, ¼, ¼) and at the film's own fixed lattice. r²SCAN found the structures, with the middle of a smooth cutoff at 330 eV in the searches and then at 540 eV. HSE06, DD-PBE0 and HISS are single points at those structures, at 510 eV. DD-PBE0 has 1/ε∞ = 0.265 of exact exchange, by the film's calculated ε∞, and HISS is a double range-separated hybrid. An even number of electrons was relaxed without spin, and then tested for a lower magnetic state in r²SCAN, but in the hybrids only at saddles with a narrow gap. \"HSE06, relaxed\" is no single point, but has each structure converged again in HSE06. At each charge DFT relaxed starting structures about the site, and for a full shell that stayed there a learned potential proposed more. The lowest form at the site was taken, which needn't be the lowest in the cell. Where hops were searched, it then settled, step by step, into any lower minimum that it reaches with its electrons kept, either over less than 0.2 eV or, if that minimum is no hop away, by a way no higher than its lowest hop. Values are for the settled form unless they say otherwise. H was searched throughout one sphere, of radius 3.5 Å about an O, so its forms lie at different places. At +1 it's a hydroxyl. At −1 it was searched as H⁻ on metal, and separately as a hydroxyl beside two electrons that metals trap within 4.2 Å of the H, and a level takes the lower of those in each method unless it says otherwise. That second search mostly began by drawing two metals together as the O between them made way. It had no learned potential, hops or settling, so how fast its form arises is unknown, and charge 0 wasn't started from it. A hop moves an O or H by over 1.5 Å to another site, or changes what an H is bonded to. It keeps any trapped electrons at every minimum and saddle on its way, and in r²SCAN has a barrier back of at least 0.15 eV. Its barrier is r²SCAN's highest saddle over the start, with no zero-point energy or correction for images. Where it has several, those within 0.1 eV of that one were tested too, and some lower ones, as where its prefactor is large. Its rate adds the waiting time over any of them that lengthens the wait by a quarter or more in some method. An untested one may still be the slowest. A rate is along that one way, and counts no time in any minimum but the start. A hop's end may fall further. A single hop may be undone, so these aren't the activation energies of diffusion. Climbing-image nudged elastic bands (NEBs) ran towards the likeliest neighbouring minima. A saddle was sought at each hump, and any that converged was relaxed down both sides, until saddles, or NEBs with no hump, joined the two ends, or a few rounds had run. The lowest hops found are given, with each sort of end in turn. Rates are from harmonic transition-state theory with quantum modes and no thermal expansion, times Skodje and Truhlar's tunnelling factor for a parabolic barrier. A prefactor is one saddle's rate divided by exp(−barrier/kT), so it includes the zero-point energy, which the barrier leaves out. Every method's rate has r²SCAN's prefactor, in which any other mode within 15 cm⁻¹ of zero counts as 15. The modes are the whole cell's, at the lower cutoff. Structures and charges are r²SCAN's. In, Ga and Zn count as bonded to O within 2.65, 2.35 and 2.5 Å, and to H within 2.45, 2.2 and 2.25. A bond to O is broken or made if it passes that by 0.15 Å on both sides. Coordinates are in Å from the O, the vacant site, the H or the middle of two H.", "film's_making": "The film is modelled by 7 cubic, periodic and stoichiometric cells of 161 atoms, with no surface and no hydrogen of their own. A learned potential cooled each from a melt, at 10 K/ps from 1,900 to 700 K, at no pressure. 1 more of this film's cells was dropped for beginning to crystallise. r²SCAN relaxed the cells to zero pressure, though a cube keeps a shear stress of about 1 GPa, and aged them: it put a vacancy (neutral, and +2) or a proton at each O, or a hydride beside each metal atom, relaxed, undid that and relaxed again, and kept any form that was over 0.04 eV lower with no O–O or metal–metal bond. A wider search can still find lower ones. A sputtered or ALD film isn't made so, and its structure may differ.", "known_errors": "At 34 sites r²SCAN's search was repeated with twice the effort and another seed. Of their 50 lowest barriers, 37 stayed within 0.05 eV. The rest moved by a median of 24%, and three several-fold, mostly as the defect began in another form. At the full cutoff and with opposite finite differences, 12 hops' r²SCAN prefactors moved by 0.08 of a decade (root mean square; 20%), but the harmonic approximation itself wasn't tested. Converged again in cells eight times as large, in r²SCAN at the lower cutoff, 61 barriers moved by 0.10 eV (root mean square; 12% of their mean), and most where the defect rearranges the film widely. Nine more had saddles whose filled level lay over r²SCAN's conduction edge or within 0.3 eV of it, and at least four of those ionised. Even with their electrons kept at the defect, the nine fell by 25% on average (17% in HSE06 at those structures), and two by over 75%. At the same structures, 31 r²SCAN barriers differed in VASP by 0.05 eV (root mean square; 6%). Against the RPA at the same structures, 36 barriers of defects with H were on average 12% lower in r²SCAN, and 7 to 8% in HSE06 and DD-PBE0, while HISS's scattered by 12%. For 24 of bare vacancies, the root mean square difference was 5% in HSE06 and DD-PBE0, 10% in r²SCAN and 14% in HISS. ", "lab_check": "We found no measurement of single hops in a film, or of H⁻'s, so only H⁺'s long-range diffusion was tested. For H⁺ in crystalline In₂O₃, HSE06's diffusivity at 450 °C was 6 times the measured one, within our bar of 30 times, but its activation energy was 44% (0.21 eV) too high, which misses our bar of 25%. In amorphous InGaZnO₄, HSE06's diffusivity (a geometric mean of eight cells) was off from four measured ones by a factor of 12 (from the logarithms' root mean square), within the bar of 30, being about 12 times too low at 100 °C and 19 times too high at 400. Its activation energy was 54% (0.44 eV) over the slope through those four, which misses the bar of 25%, and the other methods' were 46 to 68% over. The search was widened after the first comparison, in which HSE06 had a factor of 14 and 61%. The four are from one study, by way of a later paper's figure, of films rich in H whose ratio we took to be 1:1:1, and don't lie on one line: deuterium's slope up to 200 °C is 0.89 eV, and H's from 300 °C is 1.29. In crystalline ZnO, where we set no bar as measured slopes disagree, HSE06's diffusivity at 300 °C was about 85 times two measured ones, which traps may lower. Models of films' anneals and transistors' drift that were built on like calculations have missed their tests against measurements.", "cell": {"atoms": "In28 Ga14 Zn28 O91", "side_Å": 12.62, "film's_density_g/cm³": 6.03}, "site": "cell 3, site 116, an O that was chosen at random, apart from its cell's others", "charges": [{"charge": "+1", "start": {"hydrogen_is": "a hydroxyl", "hydrogen": [{"nearest_O_Å": 1.02, "next_O_Å": 1.52, "between_those_O_Å": 2.54, "nearest_O's_metals": "Ga at 1.88 Å (4 O), Zn at 2.03 Å (4 O), Zn at 2.14 Å (6 O)", "Bader_charge_e": 0.63}]}, "search": "17 relaxations at neighbouring places, 26 NEBs and 36 saddles, after pooling with another search in this cell", "hops": [{"hop": "the proton moves to another O", "saddles_on_the_way": 3, "at_the_highest": "H turns on its O", "H_moves_Å": [3.53], "film's_change": {"furthest_move": "Zn by 0.84 Å", "move_over_0.5_Å": "2 Zn, 3 O and 1 In", "bonds_broken": "1 In–O and 3 Zn–O", "bonds_made": "2 In–O and 2 Zn–O"}, "saddle": {"its_unstable_mode_moves_most": "H", "hydrogen": [{"nearest_O_Å": 0.966, "next_O_Å": 2.0, "between_those_O_Å": 2.75, "nearest_O's_metals": "Ga at 1.86 Å (4 O), Ga at 1.91 Å (5 O)", "Bader_charge_e": 0.58}], "atoms_within_3.5_Å_of_the_moving_H_xyz": "H 0.00 0.00 0.00; O 0.06 0.96 0.07; O -1.10 -1.38 0.93; Zn -0.94 -1.49 -1.15; O 0.98 -1.77 -1.00; Ga 1.49 1.28 1.22; Zn 0.91 -1.87 1.16; Ga -0.87 1.82 -1.37; O -0.75 0.15 -2.33; O 2.22 -0.34 1.71; Zn -1.89 -0.17 2.17; Zn 1.29 -0.10 -2.74; O 2.17 1.37 -1.74; O 0.40 2.04 2.48; O -0.96 3.31 -0.02", "imaginary_wavenumber_cm⁻¹": 582}, "end": {"hydrogen_is": "a hydroxyl", "hydrogen": [{"nearest_O_Å": 1.004, "next_O_Å": 1.6, "between_those_O_Å": 2.57, "nearest_O's_metals": "Ga at 1.85 Å (4 O), Ga at 1.91 Å (5 O)", "Bader_charge_e": 0.61}]}, "end_over_the_start_eV": {"r²SCAN": 0.45, "HSE06": 0.49, "DD-PBE0": 0.5, "HISS": 0.55, "HSE06, relaxed": 0.49}, "barrier_eV": {"r²SCAN": 0.66, "HSE06": 0.73, "DD-PBE0": 0.74, "HISS": 0.81, "HSE06, relaxed": 0.74}, "barrier's_range_across_methods": {"eV": 0.15, "percent_of_their_mean": 21}, "zero-point_change_eV": -0.02, "rates": {"100 °C": {"prefactor_THz": 8.4, "log10_of_the_rate_per_second": {"r²SCAN": 4.0, "HSE06": 3.0, "DD-PBE0": 2.9, "HISS": 1.9, "HSE06, relaxed": 3.0}, "range_in_decades": 2.0, "H's_rate_over_D's": 1.2}, "250 °C": {"prefactor_THz": 9.0, "log10_of_the_rate_per_second": {"r²SCAN": 6.6, "HSE06": 5.9, "DD-PBE0": 5.8, "HISS": 5.1, "HSE06, relaxed": 5.9}, "range_in_decades": 1.5, "H's_rate_over_D's": 1.2}, "400 °C": {"prefactor_THz": 9.9, "log10_of_the_rate_per_second": {"r²SCAN": 8.0, "HSE06": 7.5, "DD-PBE0": 7.4, "HISS": 6.9, "HSE06, relaxed": 7.5}, "range_in_decades": 1.1, "H's_rate_over_D's": 1.2}}}, {"hop": "the proton moves to another O", "saddles_on_the_way": 3, "H_moves_Å": [2.86], "film's_change": {"furthest_move": "Zn by 0.71 Å", "move_over_0.5_Å": "4 Zn, 1 In and 1 O", "bonds_broken": "1 In–O and 5 Zn–O", "bonds_made": "2 In–O and 3 Zn–O"}, "saddle": {"its_unstable_mode_moves_most": "H", "hydrogen": [{"nearest_O_Å": 1.19, "next_O_Å": 1.28, "between_those_O_Å": 2.42, "nearest_O's_metals": "Zn at 2.04 Å (5 O), In at 2.14 Å (5 O), Zn at 2.21 Å (5 O)", "Bader_charge_e": 0.61}], "atoms_within_3.5_Å_of_the_moving_H_xyz": "H 0.00 0.00 0.00; O 0.15 -1.16 -0.22; O -0.56 1.06 0.45; Zn -1.86 -0.85 -0.34; Zn 0.43 0.48 -2.32; Zn -0.04 -1.42 1.96; O -1.58 0.54 -1.80; Ga 0.54 1.61 1.79; O 1.33 1.87 -1.22; Ga -1.59 2.15 -0.70; O 1.37 0.08 2.44; O -2.05 -1.02 1.69; In 1.03 -2.46 -1.68; O 0.13 -1.27 -3.25", "imaginary_wavenumber_cm⁻¹": 996}, "end": {"hydrogen_is": "a hydroxyl", "hydrogen": [{"nearest_O_Å": 0.971, "next_O_Å": 2.44, "between_those_O_Å": 2.87, "nearest_O's_metals": "Zn at 2.07 Å (5 O), In at 2.15 Å (5 O), Zn at 2.35 Å (5 O)", "Bader_charge_e": 0.57}]}, "end_over_the_start_eV": {"r²SCAN": 0.23, "HSE06": 0.3, "DD-PBE0": 0.31, "HISS": 0.35, "HSE06, relaxed": 0.31}, "barrier_eV": {"r²SCAN": 0.67, "HSE06": 0.77, "DD-PBE0": 0.79, "HISS": 0.91, "HSE06, relaxed": 0.78}, "barrier's_range_across_methods": {"eV": 0.24, "percent_of_their_mean": 31}, "zero-point_change_eV": -0.12, "rates": {"100 °C": {"prefactor_THz": 160.0, "log10_of_the_rate_per_second": {"r²SCAN": 5.2, "HSE06": 3.8, "DD-PBE0": 3.5, "HISS": 1.9, "HSE06, relaxed": 3.7}, "range_in_decades": 3.3, "H's_rate_over_D's": 4.1}, "250 °C": {"prefactor_THz": 46.0, "log10_of_the_rate_per_second": {"r²SCAN": 7.2, "HSE06": 6.2, "DD-PBE0": 6.1, "HISS": 4.9, "HSE06, relaxed": 6.2}, "range_in_decades": 2.3, "H's_rate_over_D's": 2.6}, "400 °C": {"prefactor_THz": 27.0, "log10_of_the_rate_per_second": {"r²SCAN": 8.4, "HSE06": 7.7, "DD-PBE0": 7.5, "HISS": 6.6, "HSE06, relaxed": 7.6}, "range_in_decades": 1.8, "H's_rate_over_D's": 2.1}}}, {"hop": "the proton moves to another O", "saddles_on_the_way": 1, "H_moves_Å": [1.63], "film's_change": {"furthest_move": "O by 0.46 Å", "bonds_broken": "1 In–O", "bonds_made": "1 Zn–O"}, "saddle": {"its_unstable_mode_moves_most": "H", "hydrogen": [{"nearest_O_Å": 1.165, "next_O_Å": 1.31, "between_those_O_Å": 2.47, "nearest_O's_metals": "In at 2.16 Å (5 O), In at 2.18 Å (6 O), In at 2.18 Å (5 O)", "Bader_charge_e": 0.6}], "atoms_within_3.5_Å_of_the_moving_H_xyz": "H 0.00 0.00 0.00; O 0.82 0.82 0.13; O -0.80 -1.01 -0.23; Ga 0.76 -1.90 -0.66; Zn -1.69 -0.12 -1.75; In -0.28 1.58 1.85; O 1.40 -0.70 -2.02; O -0.37 -0.46 2.54; In 1.14 1.52 -1.89; O 1.83 -1.93 0.88; In 2.80 -0.03 0.44; O -1.86 2.20 0.30; O -0.87 1.43 -2.59; Ga -1.84 -1.52 2.49", "imaginary_wavenumber_cm⁻¹": 687}, "end": {"hydrogen_is": "a hydroxyl", "hydrogen": [{"nearest_O_Å": 0.985, "next_O_Å": 1.96, "between_those_O_Å": 2.94, "nearest_O's_metals": "In at 2.18 Å (6 O), In at 2.21 Å (6 O), In at 2.25 Å (5 O)", "Bader_charge_e": 0.58}]}, "end_over_the_start_eV": {"r²SCAN": 0.59, "HSE06": 0.7, "DD-PBE0": 0.71, "HISS": 0.85, "HSE06, relaxed": 0.7}, "barrier_eV": {"r²SCAN": 0.77, "HSE06": 0.91, "DD-PBE0": 0.93, "HISS": 1.14, "HSE06, relaxed": 0.91}, "barrier's_range_across_methods": {"eV": 0.37, "percent_of_their_mean": 40}, "zero-point_change_eV": -0.14, "rates": {"100 °C": {"prefactor_THz": 630.0, "log10_of_the_rate_per_second": {"r²SCAN": 4.4, "HSE06": 2.6, "DD-PBE0": 2.2, "HISS": -0.7, "HSE06, relaxed": 2.5}, "range_in_decades": 5.0, "H's_rate_over_D's": 2.6}, "250 °C": {"prefactor_THz": 230.0, "log10_of_the_rate_per_second": {"r²SCAN": 6.9, "HSE06": 5.6, "DD-PBE0": 5.4, "HISS": 3.3, "HSE06, relaxed": 5.6}, "range_in_decades": 3.6, "H's_rate_over_D's": 2.0}, "400 °C": {"prefactor_THz": 140.0, "log10_of_the_rate_per_second": {"r²SCAN": 8.4, "HSE06": 7.4, "DD-PBE0": 7.2, "HISS": 5.6, "HSE06, relaxed": 7.3}, "range_in_decades": 2.8, "H's_rate_over_D's": 1.7}}}, {"hop": "the proton moves to another O", "saddles_on_the_way": 1, "H_moves_Å": [2.77], "film's_change": {"furthest_move": "Ga by 1.03 Å", "move_over_0.5_Å": "1 Ga and 1 O", "bonds_broken": "1 Ga–O", "bonds_made": "1 Ga–O"}, "saddle": {"its_unstable_mode_moves_most": "H", "hydrogen": [{"nearest_O_Å": 0.966, "next_O_Å": 2.41, "between_those_O_Å": 2.92, "nearest_O's_metals": "Ga at 1.90 Å (4 O), In at 2.18 Å (6 O)", "Bader_charge_e": 0.53}], "atoms_within_3.5_Å_of_the_moving_H_xyz": "H 0.00 0.00 0.00; O -0.95 0.14 0.07; In -0.52 2.12 -0.72; In 0.89 -2.01 0.78; Ga -1.89 -1.35 -0.62; O 1.28 1.94 0.63; O 1.53 -1.50 -1.34; O 0.78 1.29 -2.19; O -1.05 -2.73 0.22; O -1.33 -1.06 -2.44; Zn 2.64 0.67 1.43; O 0.30 -1.52 2.68; In 2.61 0.43 -1.70; Ga 0.45 -1.49 -2.86; O 2.80 -1.29 1.26", "imaginary_wavenumber_cm⁻¹": 464}, "end": {"hydrogen_is": "a hydroxyl", "hydrogen": [{"nearest_O_Å": 0.975, "next_O_Å": 2.27, "between_those_O_Å": 2.85, "nearest_O's_metals": "Ga at 1.93 Å (4 O), In at 2.24 Å (6 O), In at 2.46 Å (6 O)", "Bader_charge_e": 0.61}]}, "end_over_the_start_eV": {"r²SCAN": -0.16, "HSE06": -0.17, "DD-PBE0": -0.18, "HISS": -0.17, "HSE06, relaxed": -0.18}, "barrier_eV": {"r²SCAN": 0.83, "HSE06": 0.8, "DD-PBE0": 0.8, "HISS": 0.82, "HSE06, relaxed": 0.79}, "barrier's_range_across_methods": {"eV": 0.04, "percent_of_their_mean": 4}, "zero-point_change_eV": -0.01, "rates": {"100 °C": {"prefactor_THz": 9.3, "log10_of_the_rate_per_second": {"r²SCAN": 1.8, "HSE06": 2.2, "DD-PBE0": 2.2, "HISS": 1.9, "HSE06, relaxed": 2.2}, "range_in_decades": 0.5, "H's_rate_over_D's": 1.1}, "250 °C": {"prefactor_THz": 11.0, "log10_of_the_rate_per_second": {"r²SCAN": 5.0, "HSE06": 5.3, "DD-PBE0": 5.3, "HISS": 5.1, "HSE06, relaxed": 5.4}, "range_in_decades": 0.3, "H's_rate_over_D's": 1.1}, "400 °C": {"prefactor_THz": 12.0, "log10_of_the_rate_per_second": {"r²SCAN": 6.9, "HSE06": 7.1, "DD-PBE0": 7.1, "HISS": 7.0, "HSE06, relaxed": 7.1}, "range_in_decades": 0.3, "H's_rate_over_D's": 1.1}}}]}, {"charge": "−1", "start": {"hydrogen_is": "H on metal", "hydrogen": [{"nearest_O_Å": 2.392, "its_metals": "Zn at 1.70 Å (3 O), In at 1.81 Å (5 O), In at 2.44 Å (5 O)", "Bader_charge_e": -0.44}]}, "search": "22 relaxations at neighbouring places, 14 NEBs and 18 saddles", "ionising": "It can give electrons to the conduction band, as it becomes a hydroxyl. In r²SCAN the lowest such way found has its top 0.64 eV over the start. That is only an upper bound, and has no rate, since the band lies well over its true edge at this k-point. That way is lower than any hop that was found at this charge, so in r²SCAN it would probably ionise first.", "hops": [{"hop": "H moves among the metals", "saddles_on_the_way": 2, "H_moves_Å": [2.24], "film's_change": {"furthest_move": "O by 1.78 Å", "move_over_0.5_Å": "5 O and 1 Zn", "bonds_broken": "3 In–O and 3 Zn–O", "bonds_made": "3 In–O and 2 Zn–O"}, "saddle": {"its_unstable_mode_moves_most": "H", "hydrogen": [{"nearest_O_Å": 2.345, "its_metals": "Zn at 1.69 Å (3 O), Zn at 1.94 Å (4 O), In at 2.22 Å (5 O)", "Bader_charge_e": -0.42}], "atoms_within_3.5_Å_of_the_moving_H_xyz": "H 0.00 0.00 0.00; Zn 1.58 0.56 -0.17; Zn 0.10 -0.26 1.92; In 0.30 -1.90 -1.11; O 0.26 -2.12 0.96; O -1.58 0.00 -1.89; O 1.08 1.96 -1.41; O 2.27 0.22 1.62; O 2.36 -1.01 -1.20; O -0.85 1.36 2.35; In -0.81 1.82 -2.57", "imaginary_wavenumber_cm⁻¹": 114}, "end": {"hydrogen_is": "H on metal", "hydrogen": [{"nearest_O_Å": 2.471, "its_metals": "Zn at 1.66 Å (3 O), Zn at 1.73 Å (4 O)", "Bader_charge_e": -0.39}]}, "end_over_the_start_eV": {"r²SCAN": 0.51, "HSE06": 0.72, "DD-PBE0": 0.74, "HISS": 0.92, "HSE06, relaxed": 0.71}, "barrier_eV": {"r²SCAN": 0.71, "HSE06": 0.86, "DD-PBE0": 0.88, "HISS": 1.04, "HSE06, relaxed": 0.87}, "barrier's_range_across_methods": {"eV": 0.33, "percent_of_their_mean": 38}, "zero-point_change_eV": -0.09, "rates": {"100 °C": {"prefactor_THz": 220.0, "log10_of_the_rate_per_second": {"r²SCAN": 4.8, "HSE06": 2.7, "DD-PBE0": 2.5, "HISS": 0.3, "HSE06, relaxed": 2.6}, "range_in_decades": 4.5, "H's_rate_over_D's": 1.3}, "250 °C": {"prefactor_THz": 150.0, "log10_of_the_rate_per_second": {"r²SCAN": 7.3, "HSE06": 5.9, "DD-PBE0": 5.7, "HISS": 4.1, "HSE06, relaxed": 5.8}, "range_in_decades": 3.2, "H's_rate_over_D's": 1.2}, "400 °C": {"prefactor_THz": 120.0, "log10_of_the_rate_per_second": {"r²SCAN": 8.8, "HSE06": 7.6, "DD-PBE0": 7.5, "HISS": 6.3, "HSE06, relaxed": 7.5}, "range_in_decades": 2.5, "H's_rate_over_D's": 1.2}}, "notes": ["At the end, in r²SCAN, the highest filled level lies over the conduction edge or within 0.3 eV of it, so in a larger cell the band may take its electrons."]}, {"hop": "H moves among the metals", "saddles_on_the_way": 3, "H_moves_Å": [3.23], "film's_change": {"furthest_move": "O by 1.92 Å", "move_over_0.5_Å": "5 O", "bonds_broken": "4 In–O and 4 Zn–O", "bonds_made": "4 In–O and 3 Zn–O"}, "saddle": {"its_unstable_mode_moves_most": "H", "hydrogen": [{"nearest_O_Å": 2.332, "its_metals": "Zn at 1.75 Å (3 O), In at 1.85 Å (5 O)", "Bader_charge_e": -0.42}], "atoms_within_3.5_Å_of_the_moving_H_xyz": "H 0.00 0.00 0.00; Zn -0.55 -0.54 1.57; In -0.20 -0.80 -1.66; O -1.95 0.73 1.06; O 1.83 -0.04 -1.45; In 1.71 1.86 -0.72; O -0.08 -2.41 1.18; O -2.13 -0.18 -2.16; O 0.73 3.05 0.62; O 2.21 0.39 2.49; O 0.24 1.01 -3.24; O -1.21 -2.84 -1.43; In -3.36 0.56 -0.57", "imaginary_wavenumber_cm⁻¹": 66}, "end": {"hydrogen_is": "H on metal", "hydrogen": [{"nearest_O_Å": 2.558, "its_metals": "Zn at 1.64 Å (3 O), In at 2.07 Å (4 O)", "Bader_charge_e": -0.44}]}, "end_over_the_start_eV": {"r²SCAN": 0.45, "HSE06": 0.53, "DD-PBE0": 0.54, "HISS": 0.59, "HSE06, relaxed": 0.54}, "barrier_eV": {"r²SCAN": 0.87, "HSE06": 0.96, "DD-PBE0": 0.97, "HISS": 1.09, "HSE06, relaxed": 0.96}, "barrier's_range_across_methods": {"eV": 0.22, "percent_of_their_mean": 22}, "zero-point_change_eV": -0.07, "rates": {"100 °C": {"prefactor_THz": 100.0, "log10_of_the_rate_per_second": {"r²SCAN": 2.3, "HSE06": 1.1, "DD-PBE0": 0.9, "HISS": -0.7, "HSE06, relaxed": 1.0}, "range_in_decades": 2.9, "H's_rate_over_D's": 1.2}, "250 °C": {"prefactor_THz": 75.0, "log10_of_the_rate_per_second": {"r²SCAN": 5.5, "HSE06": 4.6, "DD-PBE0": 4.5, "HISS": 3.4, "HSE06, relaxed": 4.6}, "range_in_decades": 2.1, "H's_rate_over_D's": 1.1}, "400 °C": {"prefactor_THz": 65.0, "log10_of_the_rate_per_second": {"r²SCAN": 7.3, "HSE06": 6.6, "DD-PBE0": 6.5, "HISS": 5.7, "HSE06, relaxed": 6.6}, "range_in_decades": 1.6, "H's_rate_over_D's": 1.1}}}]}], "note_on_the_runs": "A run of rough relaxations has up to four, with the time of all and the steps of the longest.", "run_times": ["rough r²SCAN relaxations of a search, in our DFT code, 11 runs (162 atoms): 111 to 532 s each on 8 vCPUs (AMD EPYC).", "rough r²SCAN bands, with their saddles and descents, in our DFT code, 40 runs (162 atoms): 131 to 2,526 s each on 8 vCPUs (AMD EPYC, Intel Xeon).", "a rough r²SCAN saddle and its descents, in our DFT code, 2 runs (162 atoms): 587 to 694 s each on 4 vCPUs (AMD EPYC 9755, Intel Xeon).", "r²SCAN saddle search and single point, in our DFT code, 7 runs (162 atoms): 260 to 484 s each on 8 vCPUs (AMD EPYC, AMD EPYC 9755).", "single points in HSE06, DD-PBE0, HISS, with the search for lower states, in our DFT code, 4 runs (162 atoms): 37 to 40 s each on one H100.", "HSE06 saddle search and single point, in our DFT code, 2 runs (162 atoms): 27 to 28 s each on one H100.", "r²SCAN relaxation and single point, in our DFT code, 6 runs (162 atoms): 189 to 300 s each on 8 vCPUs (AMD EPYC, AMD EPYC 9755).", "HSE06 relaxation and single point, in our DFT code, 2 runs (162 atoms): 22 to 23 s each on one H100.", "the whole cell's rough r²SCAN force constants, by finite differences, in our DFT code, 6 runs (162 atoms): 162 to 193 s each on one H200.", "the whole cell's rough r²SCAN force constants, by finite differences, in our DFT code, 3 runs (162 atoms): 166 to 179 s each on one H100.", "single points in HSE06, DD-PBE0, HISS, with the search for lower states, in our DFT code, 8 runs (162 atoms): 35 to 49 s each on one H200.", "HSE06 saddle search and single point, in our DFT code, 4 runs (162 atoms): 25 to 36 s each on one H200.", "HSE06 relaxation and single point, in our DFT code, 4 runs (162 atoms): 20 to 27 s each on one H200.", "single points in r²SCAN, HSE06, DD-PBE0, HISS, with the search for lower states, in our DFT code, 2 runs (162 atoms): 39 to 42 s each on one H100."]}